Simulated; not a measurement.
{"material": "Fm-3m Ir(111) on Pm-3m TiIr₃(111)", "family": "joints between two conductors", "design": {"substrate": "TiIr3", "film": "Ir", "fit": 1}, "method": "One abrupt interface between two stoichiometric slabs in vacuum, at 0 K, with the film strained to the substrate. Indices are on the axes of each space group's standard setting. Each crystal was relaxed beforehand in r²SCAN+rVV10 in VASP. The learned potential PET-MAD ranked its faces and endings, and with D3 chose the arrangement, and but for magnetic metals and some other magnets set the film's thinning and inner displacements and each slab's far face, which DFT holds as they are. r²SCAN+rVV10 in our DFT code (PAW, 480 eV, dipole correction) relaxed up to 6 Å on each side of the interface, and the same atoms of each slab alone, for up to three pairs of endings. The values are those of the pair with the highest work of separation less the cost of its two cuts, which is the potential's less what the bare slabs gain in DFT.", "check_against_measurements": {"summary": "The works were compared with published values for 30 pairs. The 6 pairs of solid elements, whose values rest on estimated surface energies, were 0.27 J/m² off (root mean square), but the 24 of a metal on a carbide, nitride or boride, mostly measured as liquid drops and then raised by 28% (the median by which the solid metals' calculated surface energies exceed their liquids' measured surface tensions), were 1.3 J/m² too high on average, and their differences hardly beat predicting none (1.15 against 1.26 J/m²). The work functions of 41 faces, nearly all of elements, were 0.31 eV off, and 0.11 eV too low on average. Works between other compounds, and the distance, are unchecked. About a fifth of the library was added after this comparison: most of its magnets, ordered alloys and semimetals, every crystal of over 24 atoms, and those with Pr, Nd or a noble gas.", "properties": {"work of separation": {"bar": "missed, with an error in a change of 1.18 J/m², against a bar of 0.45 and 1.44 for predicting no change", "least_change_taken_as_resolved": "1.45 J/m²"}, "contact potential": {"bar": "missed, with an error in a change of 0.41 eV, against a bar of 0.30 and 0.82 for predicting no change", "least_change_taken_as_resolved": "0.45 eV"}}}, "warnings": ["Nothing tests how far the two crystals would react in time, or whether this interface could be grown. Other faces, endings or oxygen contents can give very different values."], "substrate": {"formula": "TiIr3", "space_group": "Pm-3m", "lattice_lengths_A": [3.841, 3.841, 3.841], "face": "(111)", "cells_in_the_ending": 1, "outer_planes_before_relaxing": "TiIr₃, TiIr₃ at 2.2 Å", "on_the_relaxed_bare_face": "each element's outermost atom lies at a depth of 0.0 Å for Ir and 0.0 Å for Ti", "bare_work_function_eV": 5.11}, "film": {"formula": "Ir", "space_group": "Fm-3m", "lattice_lengths_A": [3.833, 3.833, 3.833], "face": "(111)", "cells_in_the_ending": 1, "outer_planes_before_relaxing": "Ir, Ir at 2.2 Å", "note": "The lattice lengths are the unstrained crystal's, and the bare levels the strained film's.", "bare_work_function_eV": 5.63}, "fit": "4 cells of Ir(111) on 1 of TiIr₃(111), with [01-1] along [10-1], in 25.6 Å² and 48 atoms; the film is strained by +0.2% and +0.2% in the plane and +0.1% along its normal", "values": {"work_of_separation_J_per_m2": 6.14, "shortest_distance_across_A": 2.66, "contact_potential_eV": 0.52}, "standard_errors": {}, "definitions": {"work_of_separation_J_per_m2": "The energy to part the interface into two relaxed slabs, with the film still strained.", "shortest_distance_across_A": "The shortest distance between an atom of the substrate and one of the film.", "contact_potential_eV": "The film's work function less the substrate's, on the bare faces that join."}, "search": ["the learned potential PET-MAD, with D3's dispersion, relaxed 32 placings, and has a work of separation of 6.23 J/m² for this one", "TiIr₃ ends, before relaxing and in one cell of its face, in TiIr₃, TiIr₃ at 2.2 Å"], "other_endings": [], "bonding": "shortest distance across 2.66 Å (Ir–Ir, the film's atom first); contacts within 1.17 times their covalent radii and 0.7 Å of both atoms' shortest: Ir–Ir 35.2 per nm² at 2.66–2.70 Å, Ir–Ti 11.7 per nm² at 2.74 Å", "structure": {"cell_A": [[5.432, 0.0, 0.0], [-2.716, 4.704, 0.0], [0.0, 0.0, 38.4]], "symbols": "Ti Ir Ir Ir Ti Ir Ir Ir Ti Ir Ir Ir Ti Ir Ir Ir Ti Ir Ir Ir Ti Ir Ir Ir Ir Ir Ir Ir Ir Ir Ir Ir Ir Ir Ir Ir Ir Ir Ir Ir Ir Ir Ir Ir Ir Ir Ir Ir", "substrate_atoms": 24, "positions_from_the_learned_potential_A": [[2.72, 1.57, 7.18], [-1.34, 3.91, 7.09], [-0.0, 1.58, 7.08], [1.34, 3.91, 7.09], [-0.01, 3.14, 9.2], [4.08, 0.78, 9.26], [2.72, 3.14, 9.26], [1.36, 0.78, 9.26], [0.0, 0.0, 11.48], [1.36, 2.35, 11.48], [2.72, 0.0, 11.48], [-1.36, 2.35, 11.48], [2.71, 1.57, 13.67], [-1.36, 3.92, 13.69], [-0.0, 1.57, 13.69], [1.36, 3.92, 13.69], [-0.0, 3.14, 15.9], [4.07, 0.78, 15.91], [2.72, 3.13, 15.91], [1.36, 0.78, 15.91], [2.71, 4.7, 18.07], [1.36, 2.35, 18.1], [-0.0, 4.7, 18.11], [-1.36, 2.35, 18.11], [1.36, 2.36, 31.32], [1.35, 3.92, 29.16], [-0.01, 3.14, 26.96], [1.35, 2.35, 24.73], [1.36, 3.92, 22.51], [-0.0, 3.13, 20.28], [5.43, 0.0, 31.32], [-0.0, 1.57, 29.16], [4.07, 0.78, 26.96], [2.71, 4.7, 24.73], [-0.0, 1.57, 22.51], [4.07, 0.78, 20.31], [4.07, 2.36, 31.32], [-1.36, 3.92, 29.16], [2.71, 3.14, 26.96], [4.07, 2.35, 24.73], [-1.36, 3.92, 22.51], [2.71, 3.14, 20.31], [2.71, 0.0, 31.32], [2.71, 1.57, 29.16], [1.35, 0.78, 26.96], [-0.0, 4.7, 24.73], [2.71, 1.57, 22.56], [1.35, 0.78, 20.31]], "relaxed_positions_A": [[2.72, 1.57, 7.18], [-1.34, 3.91, 7.09], [-0.0, 1.58, 7.08], [1.34, 3.91, 7.09], [-0.01, 3.14, 9.2], [4.08, 0.78, 9.26], [2.72, 3.14, 9.26], [1.36, 0.78, 9.26], [0.0, 0.0, 11.48], [1.36, 2.35, 11.48], [2.72, 0.0, 11.48], [-1.36, 2.35, 11.48], [2.72, 1.56, 13.66], [-1.36, 3.92, 13.7], [0.01, 1.56, 13.7], [1.37, 3.92, 13.7], [0.0, 3.13, 15.87], [4.08, 0.78, 15.92], [2.72, 3.13, 15.92], [1.36, 0.78, 15.92], [2.72, 4.7, 18.06], [1.36, 2.35, 18.12], [0.01, 4.69, 18.12], [-1.34, 2.35, 18.12], [1.35, 2.36, 31.32], [1.35, 3.93, 29.16], [-0.01, 3.14, 26.96], [1.35, 2.36, 24.74], [1.35, 3.92, 22.52], [0.01, 3.13, 20.28], [5.42, 0.01, 31.32], [-0.01, 1.58, 29.16], [4.06, 0.79, 26.96], [2.71, 4.71, 24.74], [-0.0, 1.57, 22.52], [4.09, 0.77, 20.32], [4.06, 2.36, 31.32], [-1.37, 3.93, 29.16], [2.7, 3.14, 26.96], [4.07, 2.36, 24.74], [-1.36, 3.92, 22.53], [2.73, 3.13, 20.31], [2.71, 0.01, 31.32], [2.7, 1.58, 29.16], [1.34, 0.79, 26.96], [-0.01, 4.71, 24.74], [2.71, 1.57, 22.58], [1.36, 0.77, 20.31]], "largest_force_eV_per_A": 0.016}, "run_times": ["structure search with the learned potential PET-MAD and D3 (48 atoms): 72 s on 16 vCPUs (Intel Xeon).", "r²SCAN+rVV10 relaxation of a slab in our DFT code, 3 runs (24 to 48 atoms): 19 to 101 s each on 16 vCPUs (AMD EPYC, Intel Xeon).", "r²SCAN+rVV10 single point of a slab in our DFT code, 3 runs (24 to 48 atoms): 27 to 101 s each on 16 vCPUs (AMD EPYC)."]}